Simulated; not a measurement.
{"formula": "K2RuOF4", "space_group": "Pbam", "property": "relaxed structure and formation energy", "method": {"name": "r²SCAN", "program": "dft", "known_error": "On oxides and halides in our tests, it missed measured formation enthalpies by 0.07 eV per atom and volumes by 1% on average. Its competing phases and elements may have used any of our builds. Put on one zero, their energies agreed within 0.13 meV per atom in nine of ten, but about one magnetic run in fifty ended in another state."}, "notes": ["A learned potential took the relaxation's first steps, and DFT finished it. No distortion of lower symmetry was looked for, except any that an order of spins or orbitals brings, so the crystal may be unstable against one.", "The hull is built from a list of measured and predicted phases of these elements, in the same method. Most of those were relaxed by a learned potential and then loosely by DFT, which in a few left the potential's cell as it was.", "In our tests the cohesive energies of 22 transition metals missed by 0.4 eV per atom on average, and a compound carries its elements' errors in proportion.", "A label such as F1 counts that element's sites, in the structure's order.", "The formation energy is relative to bcc K, hcp Ru, O₂ molecules and F₂ molecules.", "Our list of phases has no other structure of this formula, so none was compared.", "Its gap is called direct or indirect in the zone of the magnetic cell, which is twice as large as the crystal's primitive cell and folds its bands.", "The calculation leaves out spin–orbit coupling, which is strong on Ru, and can change or remove the moments, and with them the order and any gap.", "r²SCAN can choose the wrong magnetic order, or give one to a crystal that really has none."], "caution": "Some of these results are doubtful; see the notes after them.", "structure": {"cell": {"a": 6.397, "b": 10.439, "c": 3.654}, "sites": [["K", "4g", 0.0786, 0.3439, 0], ["Ru", "2b", 0, 0, 0.5], ["O", "2a", 0, 0, 0], ["F", "4h", 0.0935, 0.8163, 0.5], ["F", "4h", 0.1961, 0.5437, 0.5]], "relaxed_in": "r²SCAN", "before_relaxation": {"source": "a guess, made by putting other elements into another crystal's structure, and relaxing or resizing it with learned potentials", "space_group": "Pbam", "cell": {"a": 6.436, "b": 10.638, "c": 3.616}, "sites": [["K", "4g", 0.0774, 0.3454, 0], ["Ru", "2b", 0, 0, 0.5], ["O", "2a", 0, 0, 0], ["F", "4h", 0.0923, 0.8191, 0.5], ["F", "4h", 0.1964, 0.5426, 0.5]]}}, "values": {"formation_energy_eV_per_atom": -2.429, "energy_above_hull_meV_per_atom": 0, "cohesive_energy_eV_per_atom": 4.22, "band_gap_eV": 1.03, "gap_is_direct": false, "least_direct_gap_eV": 1.04, "density_g_per_cm3": 3.69, "volume_Å3_per_atom": 15.25, "magnetic_order": "antiferromagnetic", "kind_of_order_is_decided_in_this_method": true, "net_moment_μB_per_formula_unit": 0.0, "dimensions_of_bonding": 3, "is_polar": false, "nearest_neighbours_Å": {"Ru–O": 1.83, "Ru–F": 2.0, "K–F": 2.71}, "neighbours": {"K": "8 F at 2.71 to 2.87 Å and 1 O at 3.15 Å [1 more O at 3.62 Å]", "Ru": "2 O at 1.83 Å and 4 F (2 at 2.00 and 2 at 2.01 Å) [RuO₂F₄ octahedron, angles 86 to 94°]", "O": "2 Ru at 1.83 Å (180° apart) and 2 K at 3.15 Å", "F1": "1 Ru at 2.01 Å and 4 K (2 at 2.71 and 2 at 2.80 Å)", "F2": "1 Ru at 2.00 Å and 4 K (2 at 2.79 and 2 at 2.87 Å)"}, "shortest_distances_of_other_pairs_Å": {"K–K": 3.41, "K–Ru": 3.64, "Ru–Ru": 3.65}, "lowest_mixture_of_other_formulas": [{"formula": "K2RuF6", "space_group": "P-3m1", "share_of_atoms": 0.562, "formation_energy_eV_per_atom": -2.597, "structure_is_by_analogy": true}, {"formula": "KF", "space_group": "Fm-3m", "share_of_atoms": 0.25, "formation_energy_eV_per_atom": -2.929, "structure_is_from": "the Materials Project"}, {"formula": "RuO2", "space_group": "P4_2/mnm", "share_of_atoms": 0.188, "formation_energy_eV_per_atom": -1.193, "structure_is_from": "the Materials Project"}], "energy_above_that_mixture_meV_per_atom": -13}, "notes_on_the_results": {"notes": ["Through its 2 O and 4 F, Ru shares corners with 2 Ru (Ru–O–Ru 180°). That count leaves out K.", "The relaxed crystal is itself among the listed phases, one built by analogy with a form of K₂SnOF₄.", "Without a U, the gap in r²SCAN of a compound with moments on an open d shell can be several times too narrow."]}, "run_times": {"relaxation_and_ground_state": ["The learned potential PET-MAD, first guess at the structure, which DFT may not use (16 atoms): 20 s on 4 vCPUs (AMD EPYC).", "r²SCAN single point, 6 runs (16 atoms): from 14 s to 21 s (both of those: 40 k-points, spin-polarised) on 4 vCPUs, summing to 98 s.", "r²SCAN single point, 14 runs: from 7 s (16 atoms, 72 k-points, spin-polarised, light settings) to 33 s (64 atoms, 24 k-points, spin-polarised, light settings) on 16 vCPUs, summing to 4.2 min.", "r²SCAN relaxation, 5 runs (5 steps): from 10 s (16 atoms, 150 k-points) to 41 s (32 atoms, 24 k-points, spin-polarised) on 16 vCPUs, summing to 92 s.", "r²SCAN relaxation, 2 runs (32 atoms, 24 k-points, spin-polarised, 7 steps): 4.5 to 5.5 min each on 16 vCPUs (AMD EPYC).", "r²SCAN relaxation (32 atoms, 90 k-points, spin-polarised, 4 steps): 2.5 min on 32 vCPUs (AMD EPYC).", "r²SCAN single point, 6 runs (spin-polarised): from 63 s (32 atoms, 90 k-points) to 2.2 min (16 atoms, 392 k-points) on 16 vCPUs (AMD EPYC), summing to 10 min.", "r²SCAN single point with band energies, 2 runs (32 atoms, 108 k-points, spin-polarised): 51 s (bands at 25 k-points) and 56 s (bands at 50 k-points) on 16 vCPUs (AMD EPYC).", "Together these used 9.0 vCPU-hours."]}}